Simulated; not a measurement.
{"formula": "Cr2Ni3Pt3", "space_group": "Pmmm", "property": "electric field gradients and quadrupole couplings", "method": {"name": "r²SCAN", "program": "our DFT code", "known_error": "These runs use our DFT code's usual PAW data, as the ground state did."}, "notes": ["The gradients are for atoms at rest. Vzz is the tensor's principal value of largest size. A coupling is the size of eQVzz/h, for the isotope's tabulated quadrupole moment Q (Stone, IAEA, INDC(NDS)-0833, 2021). A site's number counts its element's sites in the structure's order.", "Spin–orbit coupling is left out, which can move the gradients at and beside Pt. In our tests it moved some heavy elements' by next to nothing, and Bi's in Bi₂Se₃ by over half.", "The gradients are those of the magnetic state, whose order, uneven filling of the orbitals or slight distortion can give a site a gradient or an asymmetry that the structure's symmetry forbids. Where it makes a site's atoms differ, the largest is given. An NQR line leaves out the hyperfine field of that order, which would split it.", "The remaining notes are on the crystal's structure and ground state.", "r²SCAN puts the magnetic metals Cr, Fe and Co too low in energy beside many of their compounds, so one that has been made can seem unstable, most of all where that element is among its competing phases.", "r²SCAN can give a metal moments that are too large, or that the real one lacks, and can choose the wrong order."], "caution": "Some of these results are doubtful; see the notes after them.", "values": {"sites": {"Cr": {"Vzz_1e21_V_per_m2": 0.65, "asymmetry": 0.78, "isotope": "53Cr", "quadrupole_coupling_size_MHz": 2.34, "highest_NQR_line_MHz": 1.28}, "Ni1": {"Vzz_1e21_V_per_m2": 2.02, "asymmetry": 0.72, "isotope": "61Ni", "quadrupole_coupling_size_MHz": 7.91, "highest_NQR_line_MHz": 4.28}, "Ni2": {"Vzz_1e21_V_per_m2": 1.78, "asymmetry": 0.23, "isotope": "61Ni", "quadrupole_coupling_size_MHz": 6.99, "highest_NQR_line_MHz": 3.52}, "Pt1": {"Vzz_1e21_V_per_m2": 9.53, "asymmetry": 0.57, "Vzz_axis": "along c"}, "Pt2": {"Vzz_1e21_V_per_m2": -5.48, "asymmetry": 0.21, "Vzz_axis": "along a"}, "Pt3": {"Vzz_1e21_V_per_m2": 11.1, "asymmetry": 0.34, "Vzz_axis": "along c"}}}, "structure": {"cell": {"a": 3.759, "b": 3.794, "c": 7.338}, "sites": [["Cr", "2q", 0, 0, 0.2443], ["Ni", "1b", 0.5, 0, 0], ["Ni", "2t", 0.5, 0.5, 0.2432], ["Pt", "1d", 0.5, 0, 0.5], ["Pt", "1e", 0, 0.5, 0], ["Pt", "1g", 0, 0.5, 0.5]], "relaxed_in": "r²SCAN", "starting_structure": "a calculated one from the Alexandria database"}, "ground_state": {"method": "r²SCAN", "program": "our DFT code", "energy_above_hull_meV_per_atom": 79, "magnetic_order": "ferrimagnetic", "kind_of_order_is_decided_in_this_method": false}, "notes_on_the_results": {"notes": ["By Löwdin's projections in our DFT code, Pt1's d orbitals hold 8.98 electrons, and dxy + dx²−y² − (dxz + dyz)/2 − dz² is −0.06, with z along the axis of Vzz; Pt2's d orbitals hold 9.00 electrons, and dxy + dx²−y² − (dxz + dyz)/2 − dz² is −0.01, with z along the axis of Vzz; Pt3's d orbitals hold 8.98 electrons, and dxy + dx²−y² − (dxz + dyz)/2 − dz² is −0.06, with z along the axis of Vzz. These counts move charge from anions to cations, so they compare only between sites with like neighbours, and to about 0.03 electron. A positive imbalance makes Vzz more positive, but uneven p orbitals, which aren't counted, often outweigh it.", "The gradient at Pt1, Pt2 and Pt3 is what is left of large parts that cancel.", "The gradient at Ni1 and Ni2 is less sure than the known error says. In our repeats of gradients over 0.3 × 10²¹ V/m² that passed our other checks, our DFT code's and VASP's sizes differed by over a quarter at 17 of 48 sites of Ni, against 4% of the sites of most other elements.", "At Cr, Ni1 and Ni2, a coarser mesh of k-points may change the gradient by up to a quarter, or by 0.04 × 10²¹ V/m² where it is small.", "We haven't compared a gradient at Pt1, Pt2 and Pt3 with measurement, so the known error doesn't cover it.", "The remaining notes are on the crystal's structure and ground state.", "The magnetic order is undecided, since the lowest states are too close to rank with confidence."]}, "run_times": {"this_property": ["Our DFT code, r²SCAN single point with electric field gradients (8 atoms, 3,600 k-points, spin-polarised): 2.2 min on 16 vCPUs (Intel Xeon).", "Our DFT code, r²SCAN single point with electric field gradients on a coarser k-mesh as a check (8 atoms, 1,728 k-points, spin-polarised): 75 s on 16 vCPUs (Intel Xeon).", "Our DFT code, r²SCAN single point (8 atoms, 1,000 k-points, spin-polarised): 64 s on 16 vCPUs (AMD EPYC).", "Together these used 72 vCPU-minutes."]}}